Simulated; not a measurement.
{"material": "amorphous SiO₂/largely crystalline HfO₂ with an oxide layer of 75% Ba and 25% Eu", "family": "dipole layers between amorphous silica and largely crystalline hafnia", "design": {"dopant": "Eu", "codopant": "Ba", "share": 75}, "added_cations_1e14_per_cm2": {"Ba": 5.44, "Eu": 1.81}, "method": "Learned potentials made this structure. NEP89 quenched the two films, and PET-MAD relaxed them, and then, with every mass set to 25 u, melted the middle of the stack at 5000 K, held it at 3200 K for 4.5 ps, cooled it to 1400 K in 9 ps and then to 100 K, and relaxed it. r²SCAN in VASP at 420 eV (PAW, Γ point, dipole correction) then relaxed it for up to 12 steps, towards 0.12 eV/Å. Atoms tagged 0 stayed where the potentials put them, and those tagged 2 moved as one body. A threshold shift is the vacuum step of a blank, which is the same stack with a layer of HfO₂, less this stack's. The learned potential is poor for open 4f shells, so it melted Y in place of Eu, and only the DFT relaxation tells the two apart. There Eu is trivalent, with its 4f electrons held in the core, so their levels are left out of the gap. Our DFT code has no PAW file of Eu, Gd or Yb with 4f in the core, so VASP calculated these cells. The undoped ones are our DFT code's.", "check_against_measurements": "This method missed its check: for six elements, differences between mean shifts were 0.32 V off, where 0.25 was allowed and predicting no change gives 0.44. That supports a large change's direction, and not its size. The other quantities are unchecked. No measured shift was compared for Ba. No measured shift was compared for Eu.", "limits": "There is no silicon channel, gate metal or fixed charge, and the layer was put at the interface by hand. The potentials have no explicit long-range electrostatics. PET-MAD's energies favour large dipoles more than r²SCAN's do, so it probably exaggerates differences between layers. The slab's free faces can set its gap. The melt's height is fixed by an assumed volume for each oxide, which the added thickness mostly repeats.", "note": "This is one small glass. Its step scatters from glass to glass by 0.6 to 1.2 V, depending on the layer, so only the mean of many is a prediction. A state's shares are of its weight inside VASP's PAW spheres, and another division would give other shares.", "zero_of_the_shifts": "The blank only adds HfO₂ to HfO₂, which should shift nothing, yet its vacuum step lies 0.26 ± 0.05 V from that of the stack with no layer, for an unknown cause. So the zero of these shifts is unsure by about that much, and those from the blank were mostly more negative than the measured ones.", "threshold_shift_of_all_cells_V": {"mean": -1.198, "standard_error": 0.086, "cells": 127, "mean_from_the_stack_with_no_layer": -0.934}, "r2SCAN": {"vacuum_step_hafnia_less_silica_eV": -0.399, "slab_gap_eV": 3.865, "highest_filled_state_shares": {"O": 0.98, "Si": 0.0, "Hf": 0.0, "Ba": 0.01, "Eu": 0.0}, "lowest_empty_state_shares": {"O": 0.13, "Si": 0.0, "Hf": 0.86, "Ba": 0.0, "Eu": 0.0}, "threshold_shift_V": -0.867, "largest_force_left_eV_per_angstrom": 0.068, "dopants": {"Ba": {"effective_coordination_number": 5.22, "oxygen_bond_angstrom": 2.695, "share_of_its_oxygens_on_Si": 0.5, "share_of_its_oxygens_on_Hf": 0.5}, "Eu": {"effective_coordination_number": 5.51, "oxygen_bond_angstrom": 2.282, "share_of_its_oxygens_on_Si": 0.0, "share_of_its_oxygens_on_Hf": 0.92}}, "Si_O_Si_bridges": 45, "oxygens_on_one_Si": 6, "O_O_bonds": 0}, "structure_from_the_learned_potentials": {"cell_angstrom": [10.5, 10.5, 30.0], "elements": "O O Si O O O O O O Si Si O Si Si Si O O O Si O O O Si O O O Si Si O O Si O O O Si O Si O O Si O O O O O Si O Si O Si Si O O Si Si Si O O O O O Si O O O O Si Si O O O O Hf O O Hf Hf O O Hf O O O Hf O O O O O O O O O Hf O O O Hf Hf O O Hf O Hf O O Hf O Hf O Hf O O O Hf O Hf Hf O O O O O Hf Hf O Hf Hf Hf Hf O O O O O O Hf O O O O Hf O O Ba O Ba Ba O Eu O Eu Ba O O Ba O O O Ba O", "tags": "01111011100000101111101111100001011011100010001001100011011011101101010121122121111122211211222211222111122221212111122222112112111111221122222211111111111111111", "positions_angstrom": [[4.499, 5.243, 8.271], [2.042, 2.559, 9.912], [4.226, 6.434, 12.384], [8.921, 8.085, 9.864], [0.648, 0.0, 14.091], [5.368, 9.921, 8.101], [5.782, 9.5, 11.734], [9.948, 9.809, 11.734], [9.714, 4.609, 11.592], [0.792, 3.009, 8.922], [7.914, 2.068, 6.647], [8.447, 5.785, 8.781], [2.76, 0.124, 5.907], [0.438, 2.083, 6.137], [7.696, 6.962, 9.758], [2.792, 8.955, 5.494], [1.346, 5.345, 12.732], [1.043, 8.239, 10.354], [10.244, 5.644, 12.728], [7.248, 7.067, 11.347], [10.019, 7.159, 12.156], [0.823, 3.657, 5.752], [2.623, 8.026, 10.481], [6.304, 1.004, 10.081], [6.113, 7.043, 9.182], [7.847, 2.864, 11.762], [2.616, 1.912, 11.284], [3.788, 9.513, 8.295], [1.086, 4.467, 8.203], [6.609, 2.054, 5.642], [2.963, 7.455, 6.324], [3.138, 7.67, 12.021], [4.731, 3.863, 6.017], [6.42, 3.777, 13.998], [4.717, 6.197, 9.549], [4.02, 1.155, 5.489], [2.416, 4.33, 13.406], [9.57, 5.356, 14.132], [4.056, 1.144, 11.231], [8.201, 5.135, 7.324], [9.337, 1.757, 5.894], [6.716, 5.608, 6.755], [10.2, 1.974, 12.338], [8.079, 3.522, 7.351], [2.84, 0.066, 7.526], [6.01, 0.874, 8.517], [4.877, 5.663, 11.095], [5.057, 2.26, 6.175], [9.622, 5.495, 6.554], [9.402, 3.047, 11.363], [7.148, 2.564, 13.254], [3.342, 8.028, 7.802], [1.396, 0.926, 5.447], [5.08, 5.308, 6.742], [0.285, 0.451, 12.582], [6.595, 8.175, 12.376], [7.493, 1.018, 7.838], [2.721, 3.059, 12.418], [5.374, 7.315, 13.126], [1.676, 6.366, 6.341], [3.187, 6.73, 9.735], [5.588, 0.627, 11.464], [9.931, 2.839, 9.822], [4.261, 6.503, 5.944], [3.395, 9.348, 9.884], [7.595, 8.486, 13.539], [0.707, 5.04, 6.691], [10.062, 8.325, 11.044], [0.707, 1.94, 7.719], [3.718, 5.358, 13.46], [5.08, 1.998, 7.788], [6.059, 1.358, 12.806], [9.083, 4.758, 23.014], [5.778, 7.555, 20.485], [5.771, 10.092, 20.99], [3.832, 2.171, 24.12], [7.332, 2.172, 24.122], [5.404, 3.284, 20.825], [5.581, 6.12, 24.495], [0.716, 9.643, 16.328], [6.468, 4.73, 18.809], [9.472, 4.582, 20.742], [1.689, 7.526, 20.637], [9.423, 7.276, 17.865], [0.328, 8.895, 22.738], [9.084, 3.316, 24.544], [3.831, 8.894, 22.735], [3.92, 6.081, 19.635], [0.502, 0.772, 19.78], [3.836, 6.172, 22.536], [7.976, 2.636, 17.375], [2.374, 8.562, 15.694], [7.326, 8.893, 22.737], [9.076, 10.007, 23.021], [7.33, 6.174, 22.536], [9.077, 0.872, 24.494], [1.845, 4.57, 20.822], [0.406, 5.99, 20.308], [5.579, 10.01, 23.024], [7.336, 3.644, 22.728], [2.081, 3.313, 24.538], [0.357, 9.2, 20.315], [3.855, 9.04, 19.091], [6.302, 1.509, 20.389], [8.677, 5.491, 17.339], [0.332, 6.174, 22.535], [5.584, 4.76, 23.013], [5.58, 0.875, 24.501], [0.328, 7.417, 24.124], [9.034, 9.882, 20.931], [3.83, 7.418, 24.124], [2.277, 9.865, 20.923], [9.076, 8.562, 24.549], [10.344, 3.129, 18.741], [0.522, 2.71, 20.519], [0.575, 6.161, 18.344], [8.344, 3.995, 18.744], [0.33, 2.171, 24.118], [2.079, 6.118, 24.491], [3.834, 3.642, 22.726], [2.08, 0.872, 24.491], [0.328, 0.923, 22.535], [3.752, 3.903, 17.924], [7.324, 8.911, 20.212], [7.326, 7.418, 24.125], [9.732, 8.229, 16.141], [2.922, 0.519, 19.296], [2.079, 10.005, 23.019], [5.762, 6.514, 18.685], [3.779, 3.932, 19.83], [9.965, 0.655, 16.53], [9.492, 7.51, 20.067], [2.343, 0.14, 17.442], [0.169, 9.097, 18.331], [3.837, 0.923, 22.537], [2.079, 8.561, 24.547], [3.694, 7.893, 20.677], [4.733, 1.362, 19.041], [7.327, 0.924, 22.538], [0.332, 3.643, 22.724], [5.577, 8.565, 24.553], [2.083, 4.757, 23.013], [9.08, 6.12, 24.493], [5.582, 3.318, 24.539], [7.274, 6.028, 14.903], [4.983, 7.025, 16.946], [10.044, 3.064, 15.513], [2.538, 5.764, 16.617], [8.09, 2.318, 20.034], [9.155, 0.986, 18.5], [5.093, 10.442, 15.647], [4.092, 9.107, 16.905], [7.736, 10.148, 15.328], [1.743, 0.622, 11.81], [7.25, 10.473, 18.967], [5.397, 2.466, 16.532], [2.463, 2.343, 20.133], [7.435, 7.787, 18.444], [8.169, 1.847, 14.258], [3.393, 9.91, 13.673], [2.053, 3.879, 14.878]]}, "structure_after_r2SCAN": {"cell_angstrom": [10.5, 10.5, 30.0], "elements": "O O Si O O O O O O Si Si O Si Si Si O O O Si O O O Si O O O Si Si O O Si O O O Si O Si O O Si O O O O O Si O Si O Si Si O O Si Si Si O O O O O Si O O O O Si Si O O O O Hf O O Hf Hf O O Hf O O O Hf O O O O O O O O O Hf O O O Hf Hf O O Hf O Hf O O Hf O Hf O Hf O O O Hf O Hf Hf O O O O O Hf Hf O Hf Hf Hf Hf O O O O O O Hf O O O O Hf O O Ba O Ba Ba O Eu O Eu Ba O O Ba O O O Ba O", "tags": "01111011100000101111101111100001011011100010001001100011011011101101010121122121111122211211222211222111122221212111122222112112111111221122222211111111111111111", "positions_angstrom": [[4.499, 5.243, 8.271], [2.044, 2.6, 9.905], [4.256, 6.456, 12.369], [8.932, 8.114, 9.785], [0.554, 0.084, 14.011], [5.368, 9.921, 8.101], [5.763, 9.57, 11.746], [9.939, 9.869, 11.621], [9.752, 4.678, 11.521], [0.792, 3.009, 8.922], [7.914, 2.068, 6.647], [8.447, 5.785, 8.781], [2.76, 0.124, 5.907], [0.438, 2.083, 6.137], [7.704, 6.993, 9.735], [2.792, 8.955, 5.494], [1.351, 5.405, 12.727], [1.063, 8.279, 10.292], [10.253, 5.717, 12.666], [7.26, 7.171, 11.318], [10.044, 7.224, 12.081], [0.823, 3.657, 5.752], [2.631, 8.025, 10.459], [6.292, 1.029, 10.072], [6.119, 7.051, 9.162], [7.801, 3.022, 11.644], [2.613, 1.97, 11.286], [3.788, 9.513, 8.295], [1.086, 4.467, 8.203], [6.609, 2.054, 5.642], [2.963, 7.455, 6.324], [3.144, 7.667, 11.991], [4.731, 3.863, 6.017], [6.342, 3.956, 13.855], [4.728, 6.204, 9.54], [4.02, 1.155, 5.489], [2.418, 4.39, 13.41], [9.545, 5.464, 14.058], [4.052, 1.203, 11.239], [8.201, 5.135, 7.324], [9.337, 1.757, 5.894], [6.716, 5.608, 6.755], [10.148, 2.026, 12.221], [8.079, 3.522, 7.351], [2.84, 0.066, 7.526], [6.01, 0.874, 8.517], [4.897, 5.677, 11.081], [5.057, 2.26, 6.175], [9.622, 5.495, 6.554], [9.369, 3.132, 11.286], [7.129, 2.755, 13.158], [3.342, 8.028, 7.802], [1.396, 0.926, 5.447], [5.08, 5.308, 6.742], [0.232, 0.522, 12.494], [6.597, 8.255, 12.368], [7.493, 1.018, 7.838], [2.704, 3.12, 12.413], [5.391, 7.36, 13.09], [1.676, 6.366, 6.341], [3.19, 6.726, 9.713], [5.587, 0.695, 11.47], [9.899, 2.889, 9.753], [4.261, 6.503, 5.944], [3.421, 9.349, 9.884], [7.581, 8.588, 13.536], [0.707, 5.04, 6.691], [10.072, 8.378, 10.962], [0.707, 1.94, 7.719], [3.725, 5.406, 13.451], [5.08, 1.998, 7.788], [6.12, 1.457, 12.764], [8.94, 5.176, 22.873], [5.609, 7.948, 20.368], [5.608, 10.474, 20.868], [3.688, 2.589, 23.978], [7.188, 2.59, 23.98], [5.196, 3.6, 20.628], [5.437, 6.538, 24.353], [0.575, 9.906, 16.218], [6.326, 5.087, 18.668], [9.334, 4.936, 20.611], [1.551, 7.892, 20.517], [9.284, 7.615, 17.798], [0.184, 9.313, 22.597], [8.941, 3.734, 24.402], [3.688, 9.312, 22.594], [3.787, 6.449, 19.539], [0.407, 1.124, 19.679], [3.692, 6.59, 22.395], [7.827, 2.989, 17.226], [2.253, 8.803, 15.668], [7.182, 9.311, 22.595], [8.933, 10.425, 22.88], [7.186, 6.592, 22.395], [8.934, 1.29, 24.353], [1.699, 4.95, 20.703], [0.26, 6.362, 20.203], [5.436, 10.428, 22.883], [7.192, 4.062, 22.587], [1.937, 3.732, 24.396], [0.216, 9.55, 20.22], [3.65, 9.432, 19.03], [6.061, 1.836, 20.152], [8.582, 5.824, 17.276], [0.188, 6.593, 22.393], [5.441, 5.178, 22.872], [5.437, 1.293, 24.359], [0.185, 7.835, 23.983], [8.885, 10.265, 20.782], [3.686, 7.836, 23.983], [2.113, 10.244, 20.821], [8.932, 8.98, 24.407], [10.182, 3.439, 18.65], [0.399, 3.065, 20.421], [0.464, 6.545, 18.252], [8.178, 4.307, 18.632], [0.186, 2.589, 23.977], [1.936, 6.536, 24.349], [3.69, 4.06, 22.585], [1.936, 1.29, 24.35], [0.184, 1.341, 22.394], [3.557, 4.261, 17.815], [7.164, 9.263, 20.12], [7.183, 7.836, 23.984], [9.607, 8.488, 16.049], [2.698, 0.88, 19.161], [1.936, 10.424, 22.878], [5.625, 6.863, 18.597], [3.59, 4.336, 19.71], [9.795, 0.891, 16.368], [9.369, 7.869, 19.988], [2.134, 0.474, 17.31], [-0.013, 9.447, 18.238], [3.694, 1.341, 22.396], [1.936, 8.979, 24.406], [3.539, 8.265, 20.587], [4.531, 1.634, 18.804], [7.184, 1.342, 22.396], [0.188, 4.061, 22.583], [5.433, 8.983, 24.412], [1.94, 5.176, 22.872], [8.937, 6.538, 24.351], [5.439, 3.736, 24.398], [7.296, 6.18, 14.903], [4.859, 7.347, 16.858], [10.021, 3.299, 15.539], [2.394, 6.111, 16.506], [7.84, 2.668, 19.874], [9.004, 1.269, 18.4], [4.953, 10.78, 15.44], [4.005, 9.478, 16.853], [7.594, 10.441, 15.186], [1.72, 0.686, 11.776], [7.039, 10.769, 18.831], [5.142, 2.825, 16.326], [2.317, 2.724, 19.984], [7.306, 8.1, 18.386], [8.206, 2.117, 14.152], [3.303, 9.939, 13.588], [2.086, 3.953, 14.893]]}, "run_times": ["melt and quench of 2 cells with the learned potential PET-MAD, 64 runs (161 atoms): 1,944 to 5,264 s each on 4 vCPUs (AMD EPYC, Intel Xeon).", "r²SCAN relaxation in VASP, 128 runs (161 atoms): 1,142 to 6,429 s each on 16 vCPUs (AMD EPYC, Intel Xeon).", "HSE06 single point in VASP, 4 runs (161 atoms): 1,401 to 2,580 s each on 16 vCPUs (AMD EPYC)."]}